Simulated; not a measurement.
{"formula": "ZnAl2O4", "space_group": "Fd-3m", "property": "point defect", "of": {"defect": "O vacancy"}, "method": {"name": "HSE06 supercell at one k-point, with the atoms relaxed from where r²SCAN left them after a search in PBEsol, and corrected for its size, with r²SCAN's changes of energy in a larger supercell of 182 atoms", "program": "VASP 6.6.1, with our DFT code for the band gap and the permittivities, and pydefect 0.10.1 for the correction", "known_error": "Seven anion vacancies' levels were 0.5 eV from measured ones on average; those tests had no larger supercell and no relaxation in the hybrid."}, "notes": ["Charges from +2 to 0 were calculated, in a supercell of 84 atoms whose images lie 9.9 Å apart. There, at one mean-value k-point, away from Γ, VASP relaxed seven defect structures with PBEsol, and then, with r²SCAN, the best at each charge that the defect held. A relaxation stops, often at its first step in the second functional, once it is predicted to gain under 4 meV more in the first or 8 meV in the second, and that gain is counted. One that runs out of steps may have up to 50 meV left. The size correction (after Kumagai and Oba) uses a static permittivity of 8.6.", "The remaining notes are on the crystal's structure and ground state.", "The gap in r²SCAN is typically 20 to 30% too narrow, by our tests."], "caution": "Some of these results are doubtful; see the notes after them.", "structure": {"origin_choice": 2, "cell": {"a": 8.079}, "sites": [["Zn", "8a", 0.125, 0.125, 0.125], ["Al", "16d", 0.5, 0.5, 0.5], ["O", "32e", 0.2641, 0.2641, 0.2641]], "relaxed_in": "r²SCAN", "starting_structure": "a measured one from the Crystallography Open Database"}, "values": {"host_band_gap_eV": 5.99, "stable_charges": [2, 1, 0], "further_charges_may_be_stable": true, "transition_levels": [{"charges": "+2/+1", "above_valence_band_eV": 2.9, "below_conduction_band_eV": 3.09}, {"charges": "+1/0", "above_valence_band_eV": 3.12, "below_conduction_band_eV": 2.87}], "capture_of_a_carrier": {"charge_before": 2, "captures": "electron", "zero_phonon_line_eV": 3.09, "relaxation_energy_eV": 1.54, "mean_phonon_energy_meV": 56, "huang_rhys_factor": 27.4, "classical_barrier_to_nonradiative_capture_eV": 0.39, "emission_peak_if_radiative_eV": 1.55, "emission_width_at_300_K_eV": 0.78}}, "ground_state": {"method": "r²SCAN", "program": "our DFT code", "energy_above_hull_meV_per_atom": 0, "magnetic_order": "none"}, "notes_on_the_results": {"notes": ["VASP then relaxed the perfect cell and three of the defect's structures in HSE06, on the same lattice. The perfect cell's atoms hardly moved. The valence-band top is the perfect cell's highest level, moved by r²SCAN's step from its k-point to the true top, and the gap of 6.0 eV is HSE06's by our DFT code.", "With r²SCAN, VASP also relaxed the states that are stable or nearly so in a larger supercell, of 182 atoms whose images lie 12.8 Å apart, and corrected them likewise. That changed their energies by −0.08 eV at +2, −0.02 eV at +1 and −0.03 eV at 0. HSE06 wasn't run in that cell, and its energies at those charges are given the same changes.", "As the Fermi level rises through the gap, the defect's charge goes from +2 to +1, then 0. (+2/+1) lies 2.90 eV above the valence-band top and 3.09 eV below the conduction-band bottom. (+1/0) lies 3.12 eV above the valence-band top and 2.87 eV below the conduction-band bottom. No negative state was found to be stable in the gap.", "Counting from the valence-band top, the study from r²SCAN's energies, in the same gap, has (+2/+1) at 2.90 eV; (+1/0) at 3.16 eV.", "At a charge of +2, its 3 nearest Al (at first 1.91 Å away) move about 0.25 Å outwards, and its nearest Zn (at first 1.95 Å away) moves about 0.45 Å outwards. At a charge of +1, with one unpaired electron and 34% of the atoms' spin on one Zn, its 3 nearest Al (at first 1.91 Å away) move about 0.15 Å outwards, and its nearest Zn (at first 1.95 Å away) moves about 0.1 Å inwards. At a charge of 0, its 3 nearest Al (at first 1.91 Å away) move about 0.05 Å outwards, and its nearest Zn (at first 1.95 Å away) moves about 0.45 Å inwards.", "The defect's own relaxation in HSE06 gained 0.01 eV at +2, 0.01 eV at +1 and 0.01 eV at 0.", "At a charge of +2 the defect can capture an electron from the conduction-band bottom, which frees 3.09 eV. The atoms then move, by 4.4 amu^½ Å in mass-weighted distance, and give 1.54 eV to phonons, so the emission peaks at 1.55 eV. Of that relaxation, 0.41 eV is the correction for the cell's size, mostly for the ions' polarisation beyond it. The motion and its forces are only those within the cell. By the forces that set off that motion, the phonons' mean energy is 56 meV, and so the Huang–Rhys factor is 27. That makes the band 0.69 eV wide at half its height in the cold, and 0.78 eV at 300 K. The two states' parabolas cross 0.39 eV up, which is the classical barrier to capture without light. Any error in HSE06's gap passes into these energies. Stiff modes rule the phonons' mean energy, so the Huang–Rhys factor is a lower bound. In our one test, HSE06 put the emission of C in GaN 0.6 eV too low.", "No run was made at a negative charge, since the search stops where PBEsol shows no level of the defect's own for more electrons, so such a state isn't ruled out.", "The charge +1 is stable by only 0.11 eV, which is within this method's error, so it may not be stable at all. HSE06 often makes so wide a gap too narrow, by a few tenths of an eV or, in the widest, by over 2 eV, so levels may lie further from one edge or both than is given, and one just inside the true gap may be missed."]}, "run_times": {"this_property": ["Our DFT code, r²SCAN single point (14 atoms, 4×4×4 k-mesh): 7 s on 4 vCPUs (Intel Xeon Platinum 8488C).", "Our DFT code, HSE06 single point (14 atoms, 4×4×4 k-mesh): 12 s on 16 vCPUs (AMD EPYC).", "Our DFT code, r²SCAN single point with band energies (14 atoms, 5×5×5 k-mesh, bands at 4 k-points): 7 s on 4 vCPUs (AMD EPYC).", "Our DFT code, r²SCAN DFPT Γ-point phonons, permittivity and Born charges with their ground state (14 atoms, 4×4×4 k-mesh, further k-points of its own for the field's response): 27 s on 4 vCPUs (Intel Xeon 6975P-C).", "pydefect, finite-size charge corrections, 12 runs: 2 to 4 s each on 4 vCPUs, summing to 29 s.", "Its runs, timed or not, include those on the perfect crystal, and the semilocal search for the defect's structures."]}}